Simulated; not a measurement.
{"formula": "Pa2O4F", "space_group": "R-3m", "property": "Bader charges", "method": {"name": "r²SCAN, with Bader's analysis of the density", "program": "our DFT code", "known_error": "In our tests on over 100 crystals, our DFT code's and VASP's mean charges of an element differed by 0.01 e in the median, and by about 0.3 e at most, in perchlorates, where our DFT code's match a calculation with all the electrons."}, "notes": ["A Bader charge is not an oxidation state: in a salt it's usually smaller, and in an alloy it also counts how the atoms share the space.", "Our own script averages the atoms' charges, and gives any maximum of the density on a bond between two like atoms of a non-metal or metalloid to those atoms.", "Electrons between the atoms, as in an electride, count as an atom's unless the density has a maximum there.", "The values leave out spin–orbit coupling.", "The remaining notes are on the crystal's structure and ground state.", "Few compounds of Pa have been made, so a missing competing phase is likelier than usual.", "A partly filled 5f shell has several states in r²SCAN, and a calculation can end in one that is up to 0.1 eV per atom above the lowest, with another gap and another ranking of the magnetic orders.", "r²SCAN can give a metal moments that are too large, or that the real one lacks, and can choose the wrong order."], "caution": "The crystal's structure or ground state is in some doubt; see the notes after the results.", "values": {"mean_charges_e": {"Pa": 2.9, "O": -1.26, "F": -0.76}, "mean_basin_volumes_Å3": {"Pa": 15.8, "O": 12.9, "F": 15.3}}, "structure": {"cell": {"a": 3.822, "c": 23.383}, "sites": [["Pa", "6c", 0, 0, 0.0983], ["O", "6c", 0, 0, 0.1988], ["O", "6c", 0, 0, 0.4082], ["F", "3a", 0, 0, 0]], "relaxed_in": "r²SCAN", "starting_structure": "a calculated one from the Alexandria database"}, "ground_state": {"method": "r²SCAN", "program": "our DFT code", "energy_above_hull_meV_per_atom": 0, "magnetic_order": "ferromagnetic", "kind_of_order_is_decided_in_this_method": false}, "notes_on_the_results": {"notes": ["The remaining notes are on the crystal's structure and ground state.", "The ground state's moments on protactinium are the spins alone, without the orbital moments that spin–orbit coupling brings. The real moments on protactinium, and their order, may be quite different, or they may vanish.", "The magnetic order is undecided, since the lowest states are too close to rank with confidence.", "A distortion to a lower symmetry strains the crystal by up to 1.1% and shifts atoms by up to 0.02 Å, which is averaged out in the structure that is given.", "r²SCAN puts the filled 5f levels of protactinium too high and the empty ones too low, which can close a gap, and then makes its magnetic order unreliable. Such salts are usually insulators, so the real crystal may well have a gap.", "Spin–orbit coupling takes the ground state's density of states at the Fermi level from 0.39 to 0.67 per eV per atom. So large a change may come from a sharp peak, and is then unreliable."]}, "run_times": {"this_property": ["Our DFT code, r²SCAN single point with Bader charges (7 atoms, 980 k-points, spin-polarised): 32 s on 16 vCPUs (AMD EPYC)."]}}